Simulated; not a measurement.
{"formula": "Ca2Ta2O7", "space_group": "C2/m", "property": "band gap under pressure", "method": {"name": "r²SCAN, from cells of slightly less and more volume with the shape and atoms relaxed, at 0 K", "program": "dft", "known_error": "In our tests of r²SCAN on nine mostly stiff crystals without moments, the gap's dE/d ln V was on average 1.0 eV from the measured one and its dE/dP 7 meV per GPa, though a soft crystal's error per GPa can be many times that."}, "notes": ["The slopes leave out spin–orbit coupling, which can change them.", "The remaining notes are on the crystal's structure and ground state.", "In a wide-gap oxide of Ti, V, Nb, Ta, Mo or W, the gap in r²SCAN is typically 0 to 15% below the measured edge of absorption, by our tests."], "caution": "The crystal's structure or ground state is in some doubt; see the notes after the results.", "values": {"gap_slope_with_pressure_meV_per_GPa": 21.6, "gap_slope_with_log_volume_eV": -1.96, "least_direct_gap_slope_with_log_volume_eV": -2.18, "hydrostatic_bulk_modulus_GPa": 90.7}, "structure": {"cell": {"a": 6.709, "b": 9.698, "c": 5.514, "beta": 100.68}, "sites": [["Ca", "4g", 0, 0.3122, 0], ["Ta", "4i", 0.255, 0, 0.3906], ["O", "2c", 0, 0, 0.5], ["O", "4i", 0.4345, 0, 0.707], ["O", "8j", 0.2265, 0.1588, 0.2055]], "relaxed_in": "r²SCAN", "starting_structure": "a calculated one from the Alexandria database"}, "ground_state": {"method": "r²SCAN", "program": "dft", "energy_above_hull_meV_per_atom": 58, "band_gap_eV": 5.14, "band_gap_with_spin_orbit_eV": 5.09, "magnetic_order": "none"}, "notes_on_the_results": {"notes": ["With 2% less and more volume (steps of 0.02 in ln V), and the shape and atoms relaxed, the pressure changes by +1.85 and −1.78 GPa, which is a bulk modulus of 90.7 GPa. Each 1% of volume changes a by 0.03%, b by 0.67% and c by 0.33%, and the angles too.", "The r²SCAN gap changes by +37 meV when squeezed and by −41 meV when stretched, so dE/d ln V is −1.96 eV and dE/dP is 21.6 meV per GPa.", "The least direct gap changes by +44 meV when squeezed and by −43 meV when stretched, so its dE/d ln V is −2.18 eV and its dE/dP is 24.0 meV per GPa.", "The remaining notes are on the crystal's structure and ground state.", "The crystal lies 58 meV per atom above another structure of this formula, one built by analogy with a form of Ca₂Nb₂O₇, in space group P2_1.", "Another structure of this formula, a measured one (COD 1001177) in space group Fd-3m, lies 42 meV per atom below the crystal."]}, "run_times": {"this_property": ["r²SCAN relaxation in a fixed cell, 9 runs (11 atoms, 240 k-points): from 11 s to 26 s (both of those: 4 steps) on 16 vCPUs (AMD EPYC), summing to 2.4 min.", "r²SCAN single point with band energies, 3 runs (11 atoms, 60 k-points): from 14 s (bands at 50 k-points) to 17 s (bands at 68 k-points) on 4 vCPUs (AMD EPYC), summing to 46 s.", "Together these used 41 vCPU-minutes."]}}